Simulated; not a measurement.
{"formula": "Cu2SiS3", "space_group": "Imm2", "property": "Seebeck coefficient against doping and temperature", "of": {"carriers": "holes"}, "method": {"name": "Boltzmann equation at a constant relaxation time, on r²SCAN's bands with spin–orbit coupling", "program": "The DFT code and BoltzTraP2 26.3.1", "known_error": "In our tests on 18 doped crystals with gaps under 1 eV in r²SCAN, it missed 76 measured coefficients by 24 μV/K in the median, and nine in ten by under 100."}, "notes": ["BoltzTraP2 interpolated the bands from 309 k-points that symmetry leaves distinct, and misses further points near the edges by about 1 meV.", "The undoped values hang on the gap, and the coefficient above all on the assumption that electrons and holes have the same relaxation time. At 300 K they hold only for a perfect crystal, since a real one's defects can outnumber so few carriers.", "Each mass is that of one parabolic band with as many holes and the same conductivity or Seebeck coefficient. Those are of the holes alone, and count the undoped crystal's own among them.", "While one sign of carrier conducts, the coefficient depends on how the relaxation time changes with energy, and not on its length. The second set of values has scattering in proportion to the density of states, which in doped crystals missed measurements by more, nearly always falling short, and sometimes had the wrong sign.", "The highest power factor is sought among the dopings of 10¹⁷ to 10²¹ per cm³ that give the coefficient the carriers' own sign, and leave the Fermi level within 0.5 eV of the gap.", "Doping only moves the Fermi level in the static crystal's bands, which is crude at 10²¹ per cm³. Phonon drag and polarons are left out, and whether the crystal can be so doped or so heated isn't calculated.", "The remaining notes are on the crystal's structure and ground state.", "r²SCAN puts Cu's and Ag's filled d levels too high, so such a compound's gap is typically 0.6 to 1.1 eV too narrow, and can close."], "caution": "Some of these results are doubtful; see the notes after them.", "values": {"net_doping_per_cm3": [1e+18, 1e+19, 1e+20, 1e+21], "seebeck_coefficient_microvolt_per_K": {"300 K": [592, 395, 198, 35], "600 K": [-94, 322, 255, 75], "900 K": [-141, -65, 240, 114]}, "seebeck_coefficient_with_scattering_by_density_of_states_microvolt_per_K": {"300 K": [563, 370, 180, 16], "600 K": [-254, 183, 230, 40], "900 K": [-214, -172, 164, 66]}, "seebeck_coefficient_by_axis_microvolt_per_K": {"a": {"300 K": [590, 393, 196, 33], "600 K": [-112, 312, 251, 69], "900 K": [-170, -97, 228, 104]}, "b": {"300 K": [589, 401, 209, 54], "600 K": [-372, 39, 284, 132], "900 K": [-249, -215, 212, 210]}, "c": {"300 K": [601, 403, 205, 41], "600 K": [329, 432, 265, 84], "900 K": [232, 281, 294, 121]}}, "conductivity_over_relaxation_time_1e18_per_ohm_m_s": {"300 K": [0.029, 0.29, 3.0, 24], "600 K": [0.22, 0.33, 2.7, 22], "900 K": [1.4, 1.3, 2.6, 19]}, "conductivity_over_relaxation_time_by_axis_1e18_per_ohm_m_s": {"a": {"300 K": [0.069, 0.69, 6.9, 52], "600 K": [0.51, 0.76, 6.2, 48], "900 K": [3.4, 3.2, 5.8, 42]}, "b": {"300 K": [0.0024, 0.024, 0.24, 2.7], "600 K": [0.07, 0.046, 0.26, 2.8], "900 K": [0.43, 0.36, 0.36, 3.3]}, "c": {"300 K": [0.017, 0.17, 1.8, 16], "600 K": [0.069, 0.19, 1.7, 15], "900 K": [0.39, 0.45, 1.6, 13]}}, "undoped_seebeck_coefficient_microvolt_per_K": {"300 K": -286, "600 K": -170, "900 K": -149}, "undoped_seebeck_coefficient_with_scattering_by_density_of_states_microvolt_per_K": {"300 K": -565, "600 K": -296, "900 K": -218}, "undoped_seebeck_coefficient_by_axis_microvolt_per_K": {"a": {"300 K": -285, "600 K": -188, "900 K": -178}, "b": {"300 K": -727, "600 K": -391, "900 K": -252}, "c": {"300 K": 371, "600 K": 270, "900 K": 226}}, "undoped_conductivity_over_relaxation_time_1e18_per_ohm_m_s": {"300 K": 0.0017, "600 K": 0.23, "900 K": 1.4}, "undoped_conductivity_over_relaxation_time_by_axis_1e18_per_ohm_m_s": {"a": {"300 K": 0.0039, "600 K": 0.54, "900 K": 3.5}, "b": {"300 K": 0.0007, "600 K": 0.082, "900 K": 0.44}, "c": {"300 K": 0.00046, "600 K": 0.063, "900 K": 0.38}}, "undoped_carriers_of_each_sign_per_cm3": {"300 K": 1.8e+16, "600 K": 2.6e+18, "900 K": 1.8e+19}, "fermi_level_below_the_valence_band_top_eV": {"300 K": [-0.12, -0.06, 0.01, 0.18], "600 K": [-0.22, -0.16, -0.03, 0.17], "900 K": [-0.24, -0.22, -0.1, 0.14]}, "conductivity_mass_in_electron_masses": {"300 K": [0.96, 0.96, 0.95, 1.2], "600 K": [1.0, 1.0, 1.0, 1.3], "900 K": [1.2, 1.2, 1.2, 1.4]}, "seebeck_mass_in_electron_masses": {"300 K": [2.2, 2.2, 2.0, 1.2], "600 K": [1.7, 1.7, 1.7, 1.3], "900 K": [1.6, 1.6, 1.5, 1.4]}, "highest_power_factor_over_relaxation_time_1e10_W_per_m_K2_s": {"300 K": 12, "600 K": 21, "900 K": 29}, "doping_at_that_power_factor_per_cm3": {"300 K": 1e+20, "600 K": 3e+20, "900 K": 5e+20}, "seebeck_coefficient_at_that_power_factor_microvolt_per_K": {"300 K": 169, "600 K": 175, "900 K": 164}, "gap_of_these_bands_eV": 0.41}, "structure": {"cell": {"a": 3.634, "b": 10.918, "c": 5.274}, "sites": [["Cu", "4d", 0, 0.3368, 0], ["Si", "2a", 0, 0, 0.032], ["S", "2b", 0, 0.5, 0.2756], ["S", "4d", 0, 0.1629, 0.242]], "relaxed_in": "r²SCAN", "starting_structure": "a calculated one from the Open Quantum Materials Database"}, "ground_state": {"method": "r²SCAN", "program": "dft", "energy_above_hull_meV_per_atom": 17, "magnetic_order": "none"}, "notes_on_the_results": {"notes": ["The undoped crystal's own electrons and holes change the coefficient by 10 μV/K or more up to 10¹⁹ per cm³ at 600 K and up to 10²⁰ at 900 K, and the second set's often at heavier doping and lower temperature too. Those values, of which some even have their sign reversed, hang on the gap, and on giving electrons and holes the same relaxation time. r²SCAN usually makes a gap too narrow. HSE06 gives these bands a gap of 1.14 eV.", "The bands have a gap of 0.41 eV, against a gap of 0.41 eV without spin–orbit coupling.", "Within 0.3 eV of their top, the valence bands have maxima at the zone-boundary point k = (0, 1, 0) (one valley). Here k is in the reciprocal axes of the conventional cell. Valleys with a barrier of under 15 meV between them count as one.", "The values without an axis are for grains of all orientations side by side. It can conduct under 5% as well along b as it does at best, so the coefficient there is of little use, and a few carriers of the other sign can set it.", "The remaining notes are on the crystal's structure and ground state.", "Another structure of this formula, one from the Materials Project in space group Cc, lies 11 meV per atom below the crystal."]}, "run_times": {"this_property": ["r²SCAN+SOC single point with band energies, 3 runs (6 atoms, 200 k-points): from 12 s (bands at 66 k-points) to 22 s (bands at 175 k-points) on 16 vCPUs (Intel Xeon), summing to 51 s.", "BoltzTraP2, band interpolation and Boltzmann transport (6 atoms, 10 bands, 309 irreducible k-points): 7 s on 4 vCPUs (AMD EPYC).", "BoltzTraP2, band interpolation and search for valleys (6 atoms, 10 bands, 309 irreducible k-points): 5 s on 4 vCPUs (AMD EPYC).", "Together these used 14 vCPU-minutes."]}}